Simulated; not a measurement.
{"formula": "BaMg3Cu", "space_group": "Pm-3m", "property": "optical response and colour of a metal", "method": {"name": "r²SCAN", "program": "dft", "known_error": "In our tests on 21 metals, its reflectance near 633 nm missed the measured one by 4 percentage points in the median, but by 19 to 28 in copper, TiN and AuAl₂, and in an earlier test by 38 in VN."}, "notes": ["The spectrum is that of independent particles, without local fields or spin–orbit coupling. The free electrons' damping isn't calculated, but taken as 0.1 eV. The transitions between bands are smeared by 0.1 eV, and their lifetimes, which would smooth peaks and dips, are left out.", "A reflectance is a flat surface's at normal incidence, and the colour is that of its mirror reflection in daylight. They and ε are means over polarisations. The film is free-standing and has that mean ε, and the sunlight is AM1.5G. The sphere is far smaller than the wavelength, and a value for a range is a mean over photon energy. The dip is the lowest clear local minimum from 390 to 750 nm, and its place is only rough.", "r²SCAN puts the filled d bands of Cu too high, so any transitions from them begin too low, in a true metal by some tenths of an eV. These are the figures of the magnetic order that is given, and can change much with that order. The plasma energy and colour can be far off if the moments are false.", "The lowest plasmon is taken as the first energy at which ε₁ rises through zero with an ε₂ under 2, or under 5 if that zero is sharp. The strongest peak of energy loss can lie far higher. Over 8 eV ε₁ often grazes zero, so the plasmon can be many eV wide, and another zero could have counted. Its energy hasn't been tested against measurement.", "The remaining notes are on the crystal's structure and ground state.", "r²SCAN can give a metal moments that are too large, or that the real one lacks, and can choose the wrong order."], "structure": {"cell": {"a": 5.128}, "sites": [["Ba", "1a", 0, 0, 0], ["Mg", "3c", 0, 0.5, 0.5], ["Cu", "1b", 0.5, 0.5, 0.5]], "relaxed_in": "r²SCAN", "starting_structure": "a calculated one from the Alexandria database"}, "values": {"unscreened_plasma_energy_of_free_electrons_eV": 3.14, "lowest_plasmon_eV": 9.73, "interband_onset_eV": null, "reflectance_percent": {"450 nm": 59, "550 nm": 55, "633 nm": 56, "650 nm": 55}, "permittivity_at_633_nm": {"ε1": -0.55, "ε2": 23}, "dip_in_reflectance": {"wavelength_nm": 510, "reflectance_percent": 53}, "interband_ε2": {"0.5 eV": 22, "0.75 eV": 18, "1 eV": 19, "1.25 eV": 21, "1.5 eV": 23, "2 eV": 22, "3 eV": 10, "5 eV": 2.6}, "plasmonic_quality_−ε1/ε2_at_633_nm": 0.02, "colour_CIELAB": {"L*": 79, "a*": 3, "b*": -2, "C*": 4}, "sunlight_absorbed_by_an_opaque_piece_percent": 46, "daylight_through_a_10_nm_film_percent": 24, "absorption_of_a_small_sphere_in_water_um2_per_um3": {"400 to 700 nm": 17, "700 to 1350 nm": 5.4}, "mean_interband_ε2_from_800_to_2500_nm": 20}, "ground_state": {"method": "r²SCAN", "program": "dft", "energy_above_hull_meV_per_atom": 70, "magnetic_order": "ferromagnetic"}, "notes_on_the_results": {"notes": ["The mean ε₁ first rises through zero at 0.74 eV, but with an ε₂ of 21 that is too damped to count as a plasmon. The lowest zero that is sharp, or has little loss, is the plasmon at 9.73 eV.", "Up to 8 eV, the mean ε₂ of the transitions between bands has a local peak of 24 at 1.4 eV. It is already over 1 at 0.3 eV, the lowest energy that is looked at, so no onset is given. A clear window, in which it stays under 1 just above the plasmon, is looked for only where the plasmon lies under 5 eV.", "The absorption of a small sphere of it in water has no strong, clear peak between 0.5 and 5 eV, but rises to 209 μm² per μm³ by 5 eV. The sphere's plasmon needs ε₁ near −3.5 and a small ε₂."]}, "run_times": {"this_property": ["r²SCAN single point with independent-particle optics (5 atoms, 686 k-points, 75 bands, k·p interpolation between the k-points, spin-polarised): 40 s on 4 vCPUs (AMD EPYC)."]}}